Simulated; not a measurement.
{"series": "Fluorite oxides with 2 N on anion sites and 2 F on anion sites, in a cell of 32 formula units, stress-free", "what_changes": "the host", "about": "These values are gathered from the members' own records, and the series may have further members that aren't given here. A pair of members is compared in the methods that have both. The methods disagree on it if two put it in opposite orders, each by more than any stated margin, and it's otherwise too close to tell if one is within that margin. Signs are counted likewise. A percentage is null where the mean size is within the margin. Agreement between methods doesn't show that they're right.", "quantities": [{"quantity": "the monoclinic (P2₁/c) phase's energy over the polar phase's, in meV per formula unit", "methods_and_checks": ["DFT, from structures that the learned potential PET-MAD proposed. Each semilocal functional has its own relaxations, and any other method is a single point on those of r²SCAN+rVV10. The nearest checks against measurements follow, for r²SCAN+rVV10. The tetragonal phase's energy over the monoclinic's at 0 K, against the heats of that change in hot HfO2 and ZrO2: 28% too high on 2 values (mark 30%); the change is 98% off. This missed our marks. Whether the dopants with which one lab found a high remanent polarisation (Y, La, Sr, Ba, Nd, Sm and Er) favour polar over monoclinic HfO2, at 6.25%, more than those with a low one (Al, Ga, In, Mg, Co and Ni): 42 of 42 pairs go the right way. This met our marks. The order within either group wasn't tested. Which way HfO2's phases move with more Y, Sr, Ba, Mg or Ce, against experiment: 5 of 6 go the right way. This met our marks. The wrong one is Mg's."], "members": [{"member": "Hf0.5Zr0.5O2", "r²SCAN+rVV10": -45.4, "r²SCAN": -62.3, "PBEsol": -61.9, "LDA": -50.4, "HSE06": -72.9}, {"member": "HfO2", "r²SCAN+rVV10": -51.4, "r²SCAN": -68.6, "PBEsol": -67.2, "LDA": -56.8, "HSE06": -76.9}, {"member": "ZrO2", "r²SCAN+rVV10": -40.8, "r²SCAN": -56.8, "PBEsol": -58.6, "LDA": -46.4, "HSE06": -70.2}], "agreement": {"margin": 2.0, "all methods": {"on_each_member's_sign": {"agree": 3, "disagree": 0}, "on_each_pair's_order": {"agree": 3, "disagree": 0}}, "r²SCAN against r²SCAN+rVV10": {"on_each_member's_sign": {"agree": 3, "disagree": 0}, "on_each_pair's_order": {"agree": 3, "disagree": 0}, "mean_difference": -16.7, "mean_absolute_difference_as_percent_of_the_mean_size": 36.4, "mean_absolute_difference_in_changes_between_members_as_percent_of_their_mean_size": 11.3}, "PBEsol against r²SCAN+rVV10": {"on_each_member's_sign": {"agree": 3, "disagree": 0}, "on_each_pair's_order": {"agree": 3, "disagree": 0}, "mean_difference": -16.7, "mean_absolute_difference_as_percent_of_the_mean_size": 36.4, "mean_absolute_difference_in_changes_between_members_as_percent_of_their_mean_size": 18.9}, "LDA against r²SCAN+rVV10": {"on_each_member's_sign": {"agree": 3, "disagree": 0}, "on_each_pair's_order": {"agree": 3, "disagree": 0}, "mean_difference": -5.33, "mean_absolute_difference_as_percent_of_the_mean_size": 11.6, "mean_absolute_difference_in_changes_between_members_as_percent_of_their_mean_size": 5.7}, "HSE06 against r²SCAN+rVV10": {"on_each_member's_sign": {"agree": 3, "disagree": 0}, "on_each_pair's_order": {"agree": 3, "disagree": 0}, "mean_difference": -27.5, "mean_absolute_difference_as_percent_of_the_mean_size": 59.9, "mean_absolute_difference_in_changes_between_members_as_percent_of_their_mean_size": 36.8}}}, {"quantity": "the tetragonal (P4₂/nmc) phase's energy over the polar phase's, in meV per formula unit", "methods_and_checks": ["DFT, from structures that the learned potential PET-MAD proposed. Each semilocal functional has its own relaxations, and any other method is a single point on those of r²SCAN+rVV10. The nearest checks against measurements follow, for r²SCAN+rVV10. The tetragonal phase's energy over the monoclinic's at 0 K, against the heats of that change in hot HfO2 and ZrO2: 28% too high on 2 values (mark 30%); the change is 98% off. This missed our marks. Whether the dopants with which one lab found a high remanent polarisation (Y, La, Sr, Ba, Nd, Sm and Er) favour polar over monoclinic HfO2, at 6.25%, more than those with a low one (Al, Ga, In, Mg, Co and Ni): 42 of 42 pairs go the right way. This met our marks. The order within either group wasn't tested. Which way HfO2's phases move with more Y, Sr, Ba, Mg or Ce, against experiment: 5 of 6 go the right way. This met our marks. The wrong one is Mg's."], "members": [{"member": "Hf0.5Zr0.5O2", "note": "Its own record lists a doubt. The cell that is listed as tetragonal is so only on average. It has distorted with the cell's own period, and only 69% of the Hf and Zr that could have eight bonds keep them. An undistorted tetragonal phase would lie higher.", "r²SCAN+rVV10": 52.8, "r²SCAN": 52.3, "PBEsol": 49.4, "LDA": 43.2, "HSE06": 52.1}, {"member": "HfO2", "note": "Its own record lists a doubt. The cell that is listed as tetragonal is so only on average. It has distorted with the cell's own period, and only 47% of the Hf and Zr that could have eight bonds keep them. An undistorted tetragonal phase would lie higher.", "r²SCAN+rVV10": 67.1, "r²SCAN": 65.5, "PBEsol": 59.6, "LDA": 57.4, "HSE06": 60.6}, {"member": "ZrO2", "r²SCAN+rVV10": 32.9, "r²SCAN": 36.1, "PBEsol": 31.9, "LDA": 17.2, "HSE06": 37.7}], "agreement": {"margin": 2.0, "all methods": {"on_each_member's_sign": {"agree": 3, "disagree": 0}, "on_each_pair's_order": {"agree": 3, "disagree": 0}}, "r²SCAN against r²SCAN+rVV10": {"on_each_member's_sign": {"agree": 3, "disagree": 0}, "on_each_pair's_order": {"agree": 3, "disagree": 0}, "mean_difference": 0.367, "mean_absolute_difference_as_percent_of_the_mean_size": 3.5, "mean_absolute_difference_in_changes_between_members_as_percent_of_their_mean_size": 14.0}, "PBEsol against r²SCAN+rVV10": {"on_each_member's_sign": {"agree": 3, "disagree": 0}, "on_each_pair's_order": {"agree": 3, "disagree": 0}, "mean_difference": -3.97, "mean_absolute_difference_as_percent_of_the_mean_size": 7.8, "mean_absolute_difference_in_changes_between_members_as_percent_of_their_mean_size": 19.0}, "LDA against r²SCAN+rVV10": {"on_each_member's_sign": {"agree": 3, "disagree": 0}, "on_each_pair's_order": {"agree": 3, "disagree": 0}, "mean_difference": -11.7, "mean_absolute_difference_as_percent_of_the_mean_size": 22.9, "mean_absolute_difference_in_changes_between_members_as_percent_of_their_mean_size": 17.8}, "HSE06 against r²SCAN+rVV10": {"on_each_member's_sign": {"agree": 3, "disagree": 0}, "on_each_pair's_order": {"agree": 3, "disagree": 0}, "mean_difference": -0.8, "mean_absolute_difference_as_percent_of_the_mean_size": 7.9, "mean_absolute_difference_in_changes_between_members_as_percent_of_their_mean_size": 33.0}}}, {"quantity": "the polar phase's gap, in eV", "methods_and_checks": ["DFT, from structures that the learned potential PET-MAD proposed. Each semilocal functional has its own relaxations, and any other method is a single point on those of r²SCAN+rVV10. The gap counts a defect's level. The nearest checks against measurements follow. The HSE06 gap, against a film of Hf0.5Zr0.5O2: 6% too high on 1 value (mark 10%). This met our marks."], "members": [{"member": "Hf0.5Zr0.5O2", "r²SCAN+rVV10": 4.27, "r²SCAN": 4.28, "PBEsol": 3.79, "LDA": 3.77, "HSE06": 5.3}, {"member": "HfO2", "r²SCAN+rVV10": 4.61, "r²SCAN": 4.64, "PBEsol": 4.1, "LDA": 4.05, "HSE06": 5.66}, {"member": "ZrO2", "r²SCAN+rVV10": 4.16, "r²SCAN": 4.18, "PBEsol": 3.67, "LDA": 3.67, "HSE06": 5.18}], "agreement": {"margin": 0.03, "all methods": {"on_each_member's_sign": {"agree": 3, "disagree": 0}, "on_each_pair's_order": {"agree": 3, "disagree": 0}}, "r²SCAN against r²SCAN+rVV10": {"on_each_member's_sign": {"agree": 3, "disagree": 0}, "on_each_pair's_order": {"agree": 3, "disagree": 0}, "mean_difference": 0.02, "mean_absolute_difference_as_percent_of_the_mean_size": 0.5, "mean_absolute_difference_in_changes_between_members_as_percent_of_their_mean_size": 4.4}, "PBEsol against r²SCAN+rVV10": {"on_each_member's_sign": {"agree": 3, "disagree": 0}, "on_each_pair's_order": {"agree": 3, "disagree": 0}, "mean_difference": -0.493, "mean_absolute_difference_as_percent_of_the_mean_size": 11.3, "mean_absolute_difference_in_changes_between_members_as_percent_of_their_mean_size": 6.7}, "LDA against r²SCAN+rVV10": {"on_each_member's_sign": {"agree": 3, "disagree": 0}, "on_each_pair's_order": {"agree": 3, "disagree": 0}, "mean_difference": -0.517, "mean_absolute_difference_as_percent_of_the_mean_size": 11.9, "mean_absolute_difference_in_changes_between_members_as_percent_of_their_mean_size": 15.6}, "HSE06 against r²SCAN+rVV10": {"on_each_member's_sign": {"agree": 3, "disagree": 0}, "on_each_pair's_order": {"agree": 3, "disagree": 0}, "mean_difference": 1.03, "mean_absolute_difference_as_percent_of_the_mean_size": 23.8, "mean_absolute_difference_in_changes_between_members_as_percent_of_their_mean_size": 6.7}}}, {"quantity": "the barrier to uniform reversal by the tetragonal structure, in meV per formula unit", "methods_and_checks": ["DFT, from structures that the learned potential PET-MAD proposed. Each semilocal functional has its own relaxations, and any other method is a single point on those of r²SCAN+rVV10. A barrier is its top over the starting state, so it leaves out the larger climb from any lower structure on the way. Barriers have no measured values. The nearest checks against measurements follow, for r²SCAN+rVV10. The steepest slope of a uniform reversal's energy against its polarisation, on the route where it's least, against the coercive fields along c of (111) HfO2 films with Ce, Y or Zr: 7.7 times as large on 5 values (mark 50%). This missed our marks. Films switch by nuclei and moving walls."], "members": [{"member": "Hf0.5Zr0.5O2", "r²SCAN+rVV10": 65.1, "r²SCAN": 65.8, "PBEsol": 62.2, "LDA": 57.9, "HSE06": 64.0}, {"member": "HfO2", "r²SCAN+rVV10": 87.1, "r²SCAN": 84.8, "PBEsol": 81.5, "LDA": 81.7, "HSE06": 81.6}, {"member": "ZrO2", "r²SCAN+rVV10": 45.5, "r²SCAN": 45.5, "PBEsol": 44.9, "LDA": 40.4, "HSE06": 46.1}], "agreement": {"margin": 2.0, "all methods": {"on_each_member's_sign": {"agree": 3, "disagree": 0}, "on_each_pair's_order": {"agree": 3, "disagree": 0}}, "r²SCAN against r²SCAN+rVV10": {"on_each_member's_sign": {"agree": 3, "disagree": 0}, "on_each_pair's_order": {"agree": 3, "disagree": 0}, "mean_difference": -0.533, "mean_absolute_difference_as_percent_of_the_mean_size": 1.5, "mean_absolute_difference_in_changes_between_members_as_percent_of_their_mean_size": 7.2}, "PBEsol against r²SCAN+rVV10": {"on_each_member's_sign": {"agree": 3, "disagree": 0}, "on_each_pair's_order": {"agree": 3, "disagree": 0}, "mean_difference": -3.03, "mean_absolute_difference_as_percent_of_the_mean_size": 4.6, "mean_absolute_difference_in_changes_between_members_as_percent_of_their_mean_size": 12.0}, "LDA against r²SCAN+rVV10": {"on_each_member's_sign": {"agree": 3, "disagree": 0}, "on_each_pair's_order": {"agree": 3, "disagree": 0}, "mean_difference": -5.9, "mean_absolute_difference_as_percent_of_the_mean_size": 9.0, "mean_absolute_difference_in_changes_between_members_as_percent_of_their_mean_size": 5.0}, "HSE06 against r²SCAN+rVV10": {"on_each_member's_sign": {"agree": 3, "disagree": 0}, "on_each_pair's_order": {"agree": 3, "disagree": 0}, "mean_difference": -2.0, "mean_absolute_difference_as_percent_of_the_mean_size": 3.6, "mean_absolute_difference_in_changes_between_members_as_percent_of_their_mean_size": 14.7}}}, {"quantity": "the barrier to uniform reversal across the cation planes, in meV per formula unit", "methods_and_checks": ["DFT, from structures that the learned potential PET-MAD proposed. Each semilocal functional has its own relaxations, and any other method is a single point on those of r²SCAN+rVV10. A barrier is its top over the starting state, so it leaves out the larger climb from any lower structure on the way. Barriers have no measured values. The nearest checks against measurements follow, for r²SCAN+rVV10. The steepest slope of a uniform reversal's energy against its polarisation, on the route where it's least, against the coercive fields along c of (111) HfO2 films with Ce, Y or Zr: 7.7 times as large on 5 values (mark 50%). This missed our marks. Films switch by nuclei and moving walls."], "members": [{"member": "Hf0.5Zr0.5O2", "r²SCAN+rVV10": 150.3, "r²SCAN": 161.4, "PBEsol": 150.2, "LDA": 148.9, "HSE06": 177.9}, {"member": "HfO2", "r²SCAN+rVV10": 165.3, "r²SCAN": 176.8, "PBEsol": 163.6, "LDA": 161.7, "HSE06": 191.9}, {"member": "ZrO2", "r²SCAN+rVV10": 132.5, "r²SCAN": 142.5, "PBEsol": 136.3, "LDA": 137.2, "HSE06": 161.3}], "agreement": {"margin": 2.0, "all methods": {"on_each_member's_sign": {"agree": 3, "disagree": 0}, "on_each_pair's_order": {"agree": 3, "disagree": 0}}, "r²SCAN against r²SCAN+rVV10": {"on_each_member's_sign": {"agree": 3, "disagree": 0}, "on_each_pair's_order": {"agree": 3, "disagree": 0}, "mean_difference": 10.9, "mean_absolute_difference_as_percent_of_the_mean_size": 7.3, "mean_absolute_difference_in_changes_between_members_as_percent_of_their_mean_size": 4.6}, "PBEsol against r²SCAN+rVV10": {"on_each_member's_sign": {"agree": 3, "disagree": 0}, "on_each_pair's_order": {"agree": 3, "disagree": 0}, "mean_difference": 0.667, "mean_absolute_difference_as_percent_of_the_mean_size": 1.2, "mean_absolute_difference_in_changes_between_members_as_percent_of_their_mean_size": 16.8}, "LDA against r²SCAN+rVV10": {"on_each_member's_sign": {"agree": 3, "disagree": 0}, "on_each_pair's_order": {"agree": 3, "disagree": 0}, "mean_difference": -0.1, "mean_absolute_difference_as_percent_of_the_mean_size": 2.2, "mean_absolute_difference_in_changes_between_members_as_percent_of_their_mean_size": 25.3}, "HSE06 against r²SCAN+rVV10": {"on_each_member's_sign": {"agree": 3, "disagree": 0}, "on_each_pair's_order": {"agree": 3, "disagree": 0}, "mean_difference": 27.7, "mean_absolute_difference_as_percent_of_the_mean_size": 18.5, "mean_absolute_difference_in_changes_between_members_as_percent_of_their_mean_size": 6.7}}}, {"quantity": "the barrier on the lowest free path found, in meV per formula unit", "methods_and_checks": ["DFT, from structures that the learned potential PET-MAD proposed. Each semilocal functional has its own relaxations, and any other method is a single point on those of r²SCAN+rVV10. A barrier is its top over the starting state, so it leaves out the larger climb from any lower structure on the way. On a free path the rows of atoms needn't reverse in step, so its barrier depends on the cell's size. The main method is r²SCAN+rVV10. The other methods have only the saddle that is highest in the main one. Barriers have no measured values. The nearest checks against measurements follow, for r²SCAN+rVV10. The steepest slope of a uniform reversal's energy against its polarisation, on the route where it's least, against the coercive fields along c of (111) HfO2 films with Ce, Y or Zr: 7.7 times as large on 5 values (mark 50%). This missed our marks. Films switch by nuclei and moving walls."], "members": [{"member": "Hf0.5Zr0.5O2", "r²SCAN+rVV10": 58.3, "r²SCAN": 62.2, "PBEsol": 57.6, "LDA": 57.7, "HSE06": 68.0}, {"member": "HfO2", "r²SCAN+rVV10": 62.8, "r²SCAN": 66.2, "PBEsol": 60.9, "LDA": 61.4, "HSE06": 70.8}, {"member": "ZrO2", "note": "Its rows are in step at its top.", "r²SCAN+rVV10": 42.9, "r²SCAN": 43.1, "PBEsol": 42.0, "LDA": 36.6, "HSE06": 43.7}], "agreement": {"margin": 2.0, "all methods": {"on_each_member's_sign": {"agree": 3, "disagree": 0}, "on_each_pair's_order": {"agree": 3, "disagree": 0}}, "r²SCAN against r²SCAN+rVV10": {"on_each_member's_sign": {"agree": 3, "disagree": 0}, "on_each_pair's_order": {"agree": 3, "disagree": 0}, "mean_difference": 2.5, "mean_absolute_difference_as_percent_of_the_mean_size": 4.6, "mean_absolute_difference_in_changes_between_members_as_percent_of_their_mean_size": 18.6}, "PBEsol against r²SCAN+rVV10": {"on_each_member's_sign": {"agree": 3, "disagree": 0}, "on_each_pair's_order": {"agree": 3, "disagree": 0}, "mean_difference": -1.17, "mean_absolute_difference_as_percent_of_the_mean_size": 2.1, "mean_absolute_difference_in_changes_between_members_as_percent_of_their_mean_size": 6.0}, "LDA against r²SCAN+rVV10": {"on_each_member's_sign": {"agree": 3, "disagree": 0}, "on_each_pair's_order": {"agree": 3, "disagree": 0}, "mean_difference": -2.77, "mean_absolute_difference_as_percent_of_the_mean_size": 5.1, "mean_absolute_difference_in_changes_between_members_as_percent_of_their_mean_size": 28.6}, "HSE06 against r²SCAN+rVV10": {"on_each_member's_sign": {"agree": 3, "disagree": 0}, "on_each_pair's_order": {"agree": 3, "disagree": 0}, "mean_difference": 6.17, "mean_absolute_difference_as_percent_of_the_mean_size": 11.3, "mean_absolute_difference_in_changes_between_members_as_percent_of_their_mean_size": 44.7}}}, {"quantity": "the polarisation that reverses by the tetragonal structure, in μC/cm²", "methods_and_checks": ["DFT, from structures that the learned potential PET-MAD proposed. Each semilocal functional has its own relaxations, and any other method is a single point on those of r²SCAN+rVV10. The nearest checks against measurements follow, for r²SCAN+rVV10. The polarisation by the tetragonal route, against spontaneous ones inferred from Y-doped HfO2 films: 12% off on 3 values (mark 20%). This met our marks. That polarisation, against √3 times the remanent one of (111) HfO2 films with Ce, Y or Zr: 2.1 times as large on 5 values (mark 20%); the changes are 46% off; 2 of 2 go the right way. This missed our marks. A remanent value counts only the part of a film that is polar and switches."], "members": [{"member": "Hf0.5Zr0.5O2", "r²SCAN+rVV10": 50.7, "r²SCAN": 49.2, "PBEsol": 51.4, "LDA": 53.3}, {"member": "HfO2", "r²SCAN+rVV10": 50.9, "r²SCAN": 49.5, "PBEsol": 51.5, "LDA": 53.7}, {"member": "ZrO2", "r²SCAN+rVV10": 50.4, "r²SCAN": 48.7, "PBEsol": 51.2, "LDA": 52.9}], "agreement": {"margin": 0.3, "all methods": {"on_each_member's_sign": {"agree": 3, "disagree": 0}, "on_each_pair's_order": {"agree": 0, "disagree": 0, "too_close_to_tell": 3}}, "r²SCAN against r²SCAN+rVV10": {"on_each_member's_sign": {"agree": 3, "disagree": 0}, "on_each_pair's_order": {"agree": 1, "disagree": 0, "too_close_to_tell": 2}, "mean_difference": -1.53, "mean_absolute_difference_as_percent_of_the_mean_size": 3.0, "mean_absolute_difference_in_changes_between_members_as_percent_of_their_mean_size": 60.0}, "PBEsol against r²SCAN+rVV10": {"on_each_member's_sign": {"agree": 3, "disagree": 0}, "on_each_pair's_order": {"agree": 0, "disagree": 0, "too_close_to_tell": 3}, "mean_difference": 0.7, "mean_absolute_difference_as_percent_of_the_mean_size": 1.4, "mean_absolute_difference_in_changes_between_members_as_percent_of_their_mean_size": 40.0}, "LDA against r²SCAN+rVV10": {"on_each_member's_sign": {"agree": 3, "disagree": 0}, "on_each_pair's_order": {"agree": 1, "disagree": 0, "too_close_to_tell": 2}, "mean_difference": 2.63, "mean_absolute_difference_as_percent_of_the_mean_size": 5.2, "mean_absolute_difference_in_changes_between_members_as_percent_of_their_mean_size": 60.0}}}, {"quantity": "the polarisation that reverses across the cation planes, in μC/cm²", "methods_and_checks": ["DFT, from structures that the learned potential PET-MAD proposed. Each semilocal functional has its own relaxations, and any other method is a single point on those of r²SCAN+rVV10. The nearest checks against measurements follow, for r²SCAN+rVV10. The polarisation by the tetragonal route, against spontaneous ones inferred from Y-doped HfO2 films: 12% off on 3 values (mark 20%). This met our marks. That polarisation, against √3 times the remanent one of (111) HfO2 films with Ce, Y or Zr: 2.1 times as large on 5 values (mark 20%); the changes are 46% off; 2 of 2 go the right way. This missed our marks. A remanent value counts only the part of a film that is polar and switches."], "members": [{"member": "Hf0.5Zr0.5O2", "r²SCAN+rVV10": 66.4, "r²SCAN": 67.4, "PBEsol": 66.0, "LDA": 66.0}, {"member": "HfO2", "r²SCAN+rVV10": 67.0, "r²SCAN": 67.9, "PBEsol": 66.5, "LDA": 66.4}, {"member": "ZrO2", "r²SCAN+rVV10": 65.0, "r²SCAN": 66.0, "PBEsol": 64.7, "LDA": 64.9}], "agreement": {"margin": 0.3, "all methods": {"on_each_member's_sign": {"agree": 3, "disagree": 0}, "on_each_pair's_order": {"agree": 3, "disagree": 0}}, "r²SCAN against r²SCAN+rVV10": {"on_each_member's_sign": {"agree": 3, "disagree": 0}, "on_each_pair's_order": {"agree": 3, "disagree": 0}, "mean_difference": 0.967, "mean_absolute_difference_as_percent_of_the_mean_size": 1.5, "mean_absolute_difference_in_changes_between_members_as_percent_of_their_mean_size": 5.0}, "PBEsol against r²SCAN+rVV10": {"on_each_member's_sign": {"agree": 3, "disagree": 0}, "on_each_pair's_order": {"agree": 3, "disagree": 0}, "mean_difference": -0.4, "mean_absolute_difference_as_percent_of_the_mean_size": 0.6, "mean_absolute_difference_in_changes_between_members_as_percent_of_their_mean_size": 10.0}, "LDA against r²SCAN+rVV10": {"on_each_member's_sign": {"agree": 3, "disagree": 0}, "on_each_pair's_order": {"agree": 3, "disagree": 0}, "mean_difference": -0.367, "mean_absolute_difference_as_percent_of_the_mean_size": 0.6, "mean_absolute_difference_in_changes_between_members_as_percent_of_their_mean_size": 25.0}}}]}